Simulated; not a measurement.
{"formula": "AgTa(PO4)2", "space_group": "C2/m", "property": "phonon spectrum", "method": {"name": "harmonic phonons by finite displacements in r²SCAN", "program": "Our DFT code for the forces and phonopy 4.13 for the interpolation, with our own scripts for the force constants and sums", "known_error": "In our tests of r²SCAN, 11 of 136 crystals with a measured structure had an imaginary mode, and in 7 crystals whose lowest mode was at 20i to 73i cm⁻¹, VASP's lay within 9 cm⁻¹ of it."}, "notes": ["The force constants are from frozen waves at 6 distinct wavevectors, on a superlattice that is at least 10 Å across.", "The LO–TO splitting is from Born charges and ε∞ found by perturbation theory in our DFT code with r²SCAN.", "The optical frequencies at Γ are without the shift of the longitudinal modes.", "The zone's boundary is listed only where a wave doubles the cell.", "The dispersion's lines are in the reciprocal axes of the conventional cell, and run from Γ up to the wave that doubles the primitive cell. A point with * is interpolated, which is least sure for the lowest branches, and can make a real mode imaginary. At ζ = 0 the longitudinal modes have their shift for that direction.", "A negative frequency is an imaginary one.", "Wavevectors q are in the reciprocal axes of the conventional cell.", "The values leave out spin–orbit coupling.", "The remaining notes are on the crystal's structure and ground state.", "r²SCAN puts Cu's and Ag's filled d levels too high, so such a compound's gap is typically 0.8 to 1.5 eV too narrow, and can close.", "With spin–orbit coupling a gap in r²SCAN is usually too narrow, so it needn't be nearer the real one than the gap without."], "caution": "Some of these results are doubtful; see the notes after them.", "structure": {"cell": {"a": 8.653, "b": 5.262, "c": 8.106, "beta": 99.32}, "sites": [["Ag", "2a", 0, 0, 0], ["Ta", "2c", 0, 0, 0.5], ["P", "4i", 0.3159, 0, 0.2907], ["O", "4i", 0.1984, 0, 0.417], ["O", "4i", 0.239, 0, 0.1135], ["O", "8j", 0.0778, 0.2643, 0.6653]], "relaxed_in": "r²SCAN", "starting_structure": "a calculated one from the Alexandria database"}, "values": {"has_imaginary_modes": true, "most_imaginary_frequency_cm-1": -41, "most_imaginary_at": "q = (1, 0, 0)", "highest_frequency_cm-1": 1281, "optical_frequencies_at_gamma_cm-1": [42, 54, 55, 124, 125, 147, 153, 205, 222, 231, 240, 271, 293, 346, 368, 389, 424, 429, 447, 517, 540, 580, 588, 633, 636, 909, 914, 942, 947, 1041, 1099, 1198, 1268], "highest_longitudinal_frequency_at_gamma_cm-1": 1281, "frequencies_at_zone_boundary_cm-1": {"q = (1, 0, 0)": [-41, -20, 35, 60, 76, 137, 152, 154, 191, 193, 199, 202, 245, 281, 292, 301, 342, 347, 380, 421, 437, 445, 524, 545, 578, 591, 634, 656, 915, 923, 947, 1044, 1049, 1152, 1216, 1238], "q = (1, 0, 1/2)": [-9, 44, 50, 70, 101, 108, 133, 164, 177, 186, 193, 226, 237, 283, 288, 294, 324, 370, 380, 432, 432, 437, 517, 551, 578, 592, 633, 659, 915, 923, 947, 1036, 1056, 1161, 1207, 1233], "q = (1/2, 1/2, 0)": [14, 38, 61, 75, 114, 122, 128, 167, 199, 200, 207, 213, 258, 270, 294, 296, 305, 357, 403, 407, 424, 446, 511, 547, 595, 597, 636, 639, 907, 938, 949, 1038, 1054, 1188, 1208, 1218], "q = (0, 0, 1/2)": [21, 24, 29, 51, 53, 65, 120, 124, 156, 159, 192, 221, 226, 242, 264, 292, 378, 385, 389, 413, 439, 446, 518, 542, 579, 588, 639, 644, 911, 914, 942, 947, 1069, 1100, 1265, 1273], "q = (1/2, 1/2, 1/2)": [29, 37, 45, 86, 105, 122, 140, 162, 188, 202, 206, 224, 256, 276, 288, 296, 306, 348, 406, 416, 419, 449, 515, 544, 592, 599, 636, 640, 907, 940, 948, 1042, 1049, 1172, 1217, 1220]}, "dispersion_cm-1": {"(ζ, 0, 0)": {"ζ = 0": [0, 0, 0, 42, 54, 55, 125, 125, 147, 153, 222, 226, 231, 240, 271, 344, 349, 368, 389, 429, 446, 447, 533, 540, 580, 588, 633, 636, 914, 942, 947, 1039, 1070, 1099, 1237, 1268], "ζ = 1/2*": [-35, 28, 42, 48, 82, 104, 120, 155, 159, 170, 200, 231, 239, 255, 272, 317, 337, 375, 384, 420, 443, 447, 519, 550, 571, 597, 627, 657, 915, 931, 944, 1041, 1054, 1134, 1232, 1249], "ζ = 1": [-41, -20, 35, 60, 76, 137, 152, 154, 191, 193, 199, 202, 245, 281, 292, 301, 342, 347, 380, 421, 437, 445, 524, 545, 578, 591, 634, 656, 915, 923, 947, 1044, 1049, 1152, 1216, 1238]}, "(0, ζ, 0)": {"ζ = 0": [0, 0, 0, 43, 54, 55, 124, 125, 147, 156, 205, 222, 231, 271, 293, 309, 346, 368, 424, 429, 430, 447, 517, 540, 580, 588, 633, 636, 909, 942, 947, 1041, 1099, 1121, 1198, 1268], "ζ = 1/2*": [-27, 38, 52, 108, 124, 125, 159, 159, 171, 201, 219, 231, 244, 250, 292, 296, 327, 338, 404, 411, 430, 443, 515, 545, 587, 595, 625, 653, 929, 930, 938, 1043, 1060, 1178, 1204, 1222], "ζ = 1": [-41, -20, 35, 60, 76, 137, 152, 154, 191, 193, 199, 202, 245, 281, 292, 301, 342, 347, 380, 421, 437, 445, 524, 545, 578, 591, 634, 656, 915, 923, 947, 1044, 1049, 1152, 1216, 1238]}, "(0, 0, ζ)": {"ζ = 0": [0, 0, 0, 42, 55, 62, 125, 128, 147, 153, 206, 222, 231, 240, 271, 293, 368, 378, 389, 429, 431, 447, 522, 540, 580, 588, 636, 647, 911, 914, 942, 947, 1070, 1099, 1268, 1271], "ζ = 1/4*": [13, 16, 37, 43, 53, 58, 124, 125, 151, 156, 200, 222, 228, 241, 267, 292, 376, 378, 389, 420, 437, 447, 520, 541, 579, 588, 637, 646, 911, 914, 942, 947, 1069, 1100, 1266, 1272], "ζ = 1/2": [21, 24, 29, 51, 53, 65, 120, 124, 156, 159, 192, 221, 226, 242, 264, 292, 378, 385, 389, 413, 439, 446, 518, 542, 579, 588, 639, 644, 911, 914, 942, 947, 1069, 1100, 1265, 1273]}}, "density_of_states": {"bin_width_cm-1": 100, "percent_of_modes": [12, 15, 15, 8, 10, 11, 6, 0, 0, 9, 5, 3, 6], "percent_imaginary": 1.0}, "mean_frequency_cm-1": null, "zero_point_energy_meV_per_atom": null, "vibrational_entropy_J_per_K_mol_atoms": null, "isochoric_heat_capacity_J_per_K_mol_atoms": null}, "ground_state": {"method": "r²SCAN", "program": "our DFT code", "energy_above_hull_meV_per_atom": 13, "magnetic_order": "none"}, "notes_on_the_results": {"notes": ["There are imaginary modes at 2 of the 6 wavevectors that were calculated. The lowest calculated mode is 41i cm⁻¹ at the zone-boundary point q = (1, 0, 0). It has 98% of its kinetic energy on O. O moves furthest. So the crystal would distort at 0 K, unless zero-point motion prevents it. Heat can make such a structure stable, which harmonic phonons can't show.", "The sums over the modes don't count as values, since they need every mode to be real. With every imaginary mode, which is 1.0% of all, taken as a real one of the same size, the sums over the zone give a mean frequency of 471 cm⁻¹, a zero-point energy of 87.6 meV per atom, and at 298 K an entropy of 20.2 and a heat capacity of 16.6 J/(K·mol of atoms). The lowest gap in the spectrum runs from 449 to 507 cm⁻¹."]}, "run_times": {"this_property": ["Our DFT code, r²SCAN single point, 27 runs (12 atoms, 128 k-points): 16 to 29 s each on 4 vCPUs (AMD EPYC), summing to 11 min.", "Our DFT code, r²SCAN single point, 74 runs (24 atoms, 64 k-points): 12 to 19 s each on 16 vCPUs (AMD EPYC), summing to 18 min.", "Our DFT code, r²SCAN DFPT permittivity and Born charges with their ground state (12 atoms, 96 k-points, further k-points of its own for the field's response): 12 s on 16 vCPUs (AMD EPYC).", "phonopy, phonon spectrum and thermal properties from given force constants (12 atoms): 11 s on 4 vCPUs (Intel Xeon).", "phonopy, phonon density of states from given force constants (12 atoms): 4 s on 4 vCPUs (Intel Xeon).", "phonopy, phonon dispersion from given force constants (12 atoms): 3 s on 4 vCPUs (Intel Xeon).", "Together these used 5.7 vCPU-hours."]}}